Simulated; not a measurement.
{"material": "amorphous Zr₀.₉Er₀.₁O₁.₉₅ on 4H-SiC", "family": "amorphous insulators on GaN and silicon carbide", "design": {"channel": "4H-SiC", "host": "Zr", "guest": "Er", "share": 0.1, "nitrogen": 0}, "what": "one periodic stack of amorphous Zr₀.₉Er₀.₁O₁.₉₅ and 4H-SiC(0001), with two interfaces", "formula": "Er4Zr31C120H24O80Si120", "method": "Quenched from the melt with the learned potential PET-MAD, and partly relaxed in r²SCAN (our DFT code) with the channel's inner planes held. The barriers use this stack's line-up, HSE06 edges for the channel, and dielectric-dependent PBE0 edges for the vibrating glass. The channel is two mirrored halves, whose backs are capped with hydrogen and face each other across a gap.", "check_against_measurements": {"summary": "Barriers for holes were compared with 18 photoemission values from three groups, mostly of simple oxides on GaN. A change of insulator within one group's values was 0.63 eV off, against 1.03 eV for predicting no change, but among the metal oxides alone it was hardly better than predicting no change. Barriers for electrons failed the same check (1.6 eV off, no better than no change), and oxynitrides, the interface's own dipole and the other properties are unchecked.", "properties": {"barrier for holes": {"bar": "missed, with an error in a change of 0.63 eV, where 0.5 was allowed and predicting no change gives 1.03", "least_change_taken_as_resolved": "0.65 eV"}}, "failed": {"barrier for electrons": "an error in a change of 1.63 eV, against a bar of 0.50 and 1.60 for predicting no change"}}, "known_limit": "Against 12 measured cases on GaN and SiC, ten of this method's conduction edges were within about 0.8 eV, as often high as low. MgO's was about 3 eV too low, and that of an oxide of Al and Ti 1.5 eV too high. So a change in the barrier for electrons between insulators was no better than predicting none. Where our DFT code holds a lanthanide's 4f shell in the core, it uses pslibrary's PAW files with an added f projector. That projector was set by agreement with VASP, so a repeat in VASP isn't wholly independent.", "caveats": ["The learned potential treated Er as Y. DFT has Er with its 4f shell in the core, so the edges leave out any 4f levels.", "By our own rule, a cell is partly crystallised if its cations' strongest Bragg peak is over half a perfect crystal's. Glassy ones have 0.15 to 0.4 of it, and some lie between.", "The hybrid's gaps of these glasses can miss those of real films by about 2 eV either way. Silica's is 9.9 eV against a measured 8.9 (Afanas'ev and Stesmans, 2000), and MgO's barriers on GaN are 2.3 eV for holes and 0.1 for electrons, against a measured 1.2 and 2.8 (Supardan and colleagues, 2019)."], "quench_ps": 14.1, "partly_crystallised": false, "strongest_bragg_peak_of_the_cations": 0.288, "barriers_ev": {"electrons": 0.157, "holes": 2.253}, "r2scan_gap_at_one_k_point_ev": 2.544, "largest_force_left_ev_angstrom": 0.258, "structure_from_learned_potential": {"lattice_angstrom": [[9.228, 5.328, 0.0], [-9.228, 5.328, 0.0], [0.0, 0.0, 45.194]], "sites_fractional": [["Si", 0.0002, 0.5023, 0.607], ["Si", 0.1702, 0.8379, 0.6065], ["Si", 0.0001, 0.0014, 0.6062], ["Si", 0.1639, 0.3365, 0.6058], ["Si", 0.3328, 0.6654, 0.6064], ["Si", 0.3326, 0.1684, 0.6059], ["Si", 0.497, 0.499, 0.6072], ["Si", 0.6645, 0.8335, 0.6067], ["Si", 0.4998, 0.0002, 0.6072], ["Si", 0.6632, 0.3285, 0.6105], ["Si", 0.8352, 0.6674, 0.607], ["Si", 0.8359, 0.1682, 0.6068], ["C", 0.1672, 0.6688, 0.5928], ["C", 0.335, 0.0022, 0.5924], ["C", 0.165, 0.1685, 0.5925], ["C", 0.3325, 0.5001, 0.5921], ["C", 0.4991, 0.8334, 0.5928], ["C", 0.5018, 0.3342, 0.5936], ["C", 0.667, 0.6667, 0.5937], ["C", 0.8326, 0.9997, 0.5927], ["C", 0.667, 0.1668, 0.594], ["C", 0.8297, 0.4976, 0.5944], ["C", 0.001, 0.8344, 0.5927], ["C", 0.9985, 0.3358, 0.5922], ["Si", 0.1667, 0.667, 0.5509], ["Si", 0.3337, 0.0002, 0.5508], ["Si", 0.1662, 0.167, 0.5507], ["Si", 0.3331, 0.4999, 0.5506], ["Si", 0.4999, 0.8335, 0.5509], ["Si", 0.501, 0.3336, 0.5514], ["Si", 0.6667, 0.6665, 0.5512], ["Si", 0.833, 0.9999, 0.5508], ["Si", 0.6666, 0.1671, 0.5515], ["Si", 0.8319, 0.4989, 0.5516], ["Si", 0.0001, 0.8334, 0.5508], ["Si", 0.9996, 0.3339, 0.5507], ["C", 0.1667, 0.5, 0.5369], ["C", 0.3333, 0.8333, 0.5369], ["C", 0.1667, 1.0, 0.5369], ["C", 0.3333, 0.3333, 0.5369], ["C", 0.5, 0.6667, 0.5369], ["C", 0.5, 0.1667, 0.5369], ["C", 0.6667, 0.5, 0.5369], ["C", 0.8333, 0.8333, 0.5369], ["C", 0.6667, 1.0, 0.5369], ["C", 0.8333, 0.3333, 0.5369], ["C", 0.0, 0.6667, 0.5369], ["C", 0.0, 0.1667, 0.5369], ["Si", 0.1667, 0.5, 0.4949], ["Si", 0.3333, 0.8333, 0.4949], ["Si", 0.1667, 1.0, 0.4949], ["Si", 0.3333, 0.3333, 0.4949], ["Si", 0.5, 0.6667, 0.4949], ["Si", 0.5, 0.1667, 0.4949], ["Si", 0.6667, 0.5, 0.4949], ["Si", 0.8333, 0.8333, 0.4949], ["Si", 0.6667, 1.0, 0.4949], ["Si", 0.8333, 0.3333, 0.4949], ["Si", 0.0, 0.6667, 0.4949], ["Si", 0.0, 0.1667, 0.4949], ["C", 0.1667, 0.6667, 0.481], ["C", 0.3333, 0.0, 0.481], ["C", 0.1667, 0.1667, 0.481], ["C", 0.3333, 0.5, 0.481], ["C", 0.5, 0.8333, 0.481], ["C", 0.5, 0.3333, 0.481], ["C", 0.6667, 0.6667, 0.481], ["C", 0.8333, 0.0, 0.481], ["C", 0.6667, 0.1667, 0.481], ["C", 0.8333, 0.5, 0.481], ["C", 0.0, 0.8333, 0.481], ["C", 0.0, 0.3333, 0.481], ["Si", 0.1667, 0.6667, 0.4392], ["Si", 0.3333, 0.0, 0.4392], ["Si", 0.1667, 0.1667, 0.4392], ["Si", 0.3333, 0.5, 0.4392], ["Si", 0.5, 0.8333, 0.4392], ["Si", 0.5, 0.3333, 0.4392], ["Si", 0.6667, 0.6667, 0.4392], ["Si", 0.8333, 0.0, 0.4392], ["Si", 0.6667, 0.1667, 0.4392], ["Si", 0.8333, 0.5, 0.4392], ["Si", 0.0, 0.8333, 0.4392], ["Si", 0.0, 0.3333, 0.4392], ["C", 1.0, 0.5, 0.4254], ["C", 0.1667, 0.8333, 0.4254], ["C", 0.0, 0.0, 0.4254], ["C", 0.1667, 0.3333, 0.4254], ["C", 0.3333, 0.6667, 0.4254], ["C", 0.3333, 0.1667, 0.4254], ["C", 0.5, 0.5, 0.4254], ["C", 0.6667, 0.8333, 0.4254], ["C", 0.5, 1.0, 0.4254], ["C", 0.6667, 0.3333, 0.4254], ["C", 0.8333, 0.6667, 0.4254], ["C", 0.8333, 0.1667, 0.4254], ["Si", 1.0, 0.5, 0.3835], ["Si", 0.1667, 0.8333, 0.3835], ["Si", 0.0, 0.0, 0.3835], ["Si", 0.1667, 0.3333, 0.3835], ["Si", 0.3333, 0.6667, 0.3835], ["Si", 0.3333, 0.1667, 0.3835], ["Si", 0.5, 0.5, 0.3835], ["Si", 0.6667, 0.8333, 0.3835], ["Si", 0.5, 1.0, 0.3835], ["Si", 0.6667, 0.3333, 0.3835], ["Si", 0.8333, 0.6667, 0.3835], ["Si", 0.8333, 0.1667, 0.3835], ["C", 0.1667, 0.6667, 0.3696], ["C", 0.3333, 0.0, 0.3696], ["C", 0.1667, 0.1667, 0.3696], ["C", 0.3333, 0.5, 0.3696], ["C", 0.5, 0.8333, 0.3696], ["C", 0.5, 0.3333, 0.3696], ["C", 0.6667, 0.6667, 0.3696], ["C", 0.8333, 0.0, 0.3696], ["C", 0.6667, 0.1667, 0.3696], ["C", 0.8333, 0.5, 0.3696], ["C", 0.0, 0.8333, 0.3696], ["C", 0.0, 0.3333, 0.3696], ["H", 0.1667, 0.6667, 0.3459], ["H", 0.3333, 0.0, 0.3459], ["H", 0.1667, 0.1667, 0.3459], ["H", 0.3333, 0.5, 0.3459], ["H", 0.5, 0.8333, 0.3459], ["H", 0.5, 0.3333, 0.3459], ["H", 0.6667, 0.6667, 0.3459], ["H", 0.8333, 0.0, 0.3459], ["H", 0.6667, 0.1667, 0.3459], ["H", 0.8333, 0.5, 0.3459], ["H", 0.0, 0.8333, 0.3459], ["H", 0.0, 0.3333, 0.3459], ["Si", 0.0017, 0.5006, 0.9982], ["Si", 0.1752, 0.8365, 0.9996], ["Si", 0.0111, 0.0057, 0.9998], ["Si", 0.1788, 0.343, 0.998], ["Si", 0.3423, 0.673, 0.9997], ["Si", 0.3403, 0.1729, 0.0011], ["Si", 0.5095, 0.5063, 0.0003], ["Si", 0.6747, 0.8388, 0.9998], ["Si", 0.5086, 0.0061, 0.0017], ["Si", 0.671, 0.3371, 0.0009], ["Si", 0.8432, 0.6727, 0.998], ["Si", 0.8414, 0.1696, 0.9974], ["C", 0.1708, 0.6676, 0.0125], ["C", 0.3384, 0.0032, 0.0141], ["C", 0.1738, 0.1744, 0.0135], ["C", 0.3417, 0.5066, 0.0136], ["C", 0.5063, 0.8377, 0.0142], ["C", 0.5062, 0.3382, 0.0147], ["C", 0.6768, 0.6722, 0.0132], ["C", 0.8423, 0.0056, 0.0131], ["C", 0.6765, 0.1723, 0.0137], ["C", 0.8385, 0.5045, 0.0131], ["C", 0.0078, 0.8366, 0.0132], ["C", 0.0067, 0.3367, 0.012], ["Si", 0.167, 0.6664, 0.0552], ["Si", 0.3336, 0.0001, 0.0559], ["Si", 0.1675, 0.1684, 0.0554], ["Si", 0.3344, 0.5009, 0.0555], ["Si", 0.5008, 0.8336, 0.0558], ["Si", 0.501, 0.3342, 0.0561], ["Si", 0.6689, 0.6676, 0.0553], ["Si", 0.835, 0.0014, 0.0552], ["Si", 0.669, 0.1678, 0.0557], ["Si", 0.8343, 0.501, 0.0553], ["Si", 0.0009, 0.8335, 0.0553], ["Si", 0.0009, 0.3336, 0.0547], ["C", 0.1667, 0.5, 0.0695], ["C", 0.3333, 0.8333, 0.0695], ["C", 0.1667, 1.0, 0.0695], ["C", 0.3333, 0.3333, 0.0695], ["C", 0.5, 0.6667, 0.0695], ["C", 0.5, 0.1667, 0.0695], ["C", 0.6667, 0.5, 0.0695], ["C", 0.8333, 0.8333, 0.0695], ["C", 0.6667, 1.0, 0.0695], ["C", 0.8333, 0.3333, 0.0695], ["C", 0.0, 0.6667, 0.0695], ["C", 0.0, 0.1667, 0.0695], ["Si", 0.1667, 0.5, 0.1114], ["Si", 0.3333, 0.8333, 0.1114], ["Si", 0.1667, 1.0, 0.1114], ["Si", 0.3333, 0.3333, 0.1114], ["Si", 0.5, 0.6667, 0.1114], ["Si", 0.5, 0.1667, 0.1114], ["Si", 0.6667, 0.5, 0.1114], ["Si", 0.8333, 0.8333, 0.1114], ["Si", 0.6667, 1.0, 0.1114], ["Si", 0.8333, 0.3333, 0.1114], ["Si", 0.0, 0.6667, 0.1114], ["Si", 0.0, 0.1667, 0.1114], ["C", 0.1667, 0.6667, 0.1254], ["C", 0.3333, 0.0, 0.1254], ["C", 0.1667, 0.1667, 0.1254], ["C", 0.3333, 0.5, 0.1254], ["C", 0.5, 0.8333, 0.1254], ["C", 0.5, 0.3333, 0.1254], ["C", 0.6667, 0.6667, 0.1254], ["C", 0.8333, 0.0, 0.1254], ["C", 0.6667, 0.1667, 0.1254], ["C", 0.8333, 0.5, 0.1254], ["C", 0.0, 0.8333, 0.1254], ["C", 0.0, 0.3333, 0.1254], ["Si", 0.1667, 0.6667, 0.1671], ["Si", 0.3333, 0.0, 0.1671], ["Si", 0.1667, 0.1667, 0.1671], ["Si", 0.3333, 0.5, 0.1671], ["Si", 0.5, 0.8333, 0.1671], ["Si", 0.5, 0.3333, 0.1671], ["Si", 0.6667, 0.6667, 0.1671], ["Si", 0.8333, 0.0, 0.1671], ["Si", 0.6667, 0.1667, 0.1671], ["Si", 0.8333, 0.5, 0.1671], ["Si", 0.0, 0.8333, 0.1671], ["Si", 0.0, 0.3333, 0.1671], ["C", 1.0, 0.5, 0.1809], ["C", 0.1667, 0.8333, 0.1809], ["C", 0.0, 0.0, 0.1809], ["C", 0.1667, 0.3333, 0.1809], ["C", 0.3333, 0.6667, 0.1809], ["C", 0.3333, 0.1667, 0.1809], ["C", 0.5, 0.5, 0.1809], ["C", 0.6667, 0.8333, 0.1809], ["C", 0.5, 1.0, 0.1809], ["C", 0.6667, 0.3333, 0.1809], ["C", 0.8333, 0.6667, 0.1809], ["C", 0.8333, 0.1667, 0.1809], ["Si", 1.0, 0.5, 0.2228], ["Si", 0.1667, 0.8333, 0.2228], ["Si", 0.0, 0.0, 0.2228], ["Si", 0.1667, 0.3333, 0.2228], ["Si", 0.3333, 0.6667, 0.2228], ["Si", 0.3333, 0.1667, 0.2228], ["Si", 0.5, 0.5, 0.2228], ["Si", 0.6667, 0.8333, 0.2228], ["Si", 0.5, 1.0, 0.2228], ["Si", 0.6667, 0.3333, 0.2228], ["Si", 0.8333, 0.6667, 0.2228], ["Si", 0.8333, 0.1667, 0.2228], ["C", 0.1667, 0.6667, 0.2368], ["C", 0.3333, 0.0, 0.2368], ["C", 0.1667, 0.1667, 0.2368], ["C", 0.3333, 0.5, 0.2368], ["C", 0.5, 0.8333, 0.2368], ["C", 0.5, 0.3333, 0.2368], ["C", 0.6667, 0.6667, 0.2368], ["C", 0.8333, 0.0, 0.2368], ["C", 0.6667, 0.1667, 0.2368], ["C", 0.8333, 0.5, 0.2368], ["C", 0.0, 0.8333, 0.2368], ["C", 0.0, 0.3333, 0.2368], ["H", 0.1667, 0.6667, 0.2605], ["H", 0.3333, 0.0, 0.2605], ["H", 0.1667, 0.1667, 0.2605], ["H", 0.3333, 0.5, 0.2605], ["H", 0.5, 0.8333, 0.2605], ["H", 0.5, 0.3333, 0.2605], ["H", 0.6667, 0.6667, 0.2605], ["H", 0.8333, 0.0, 0.2605], ["H", 0.6667, 0.1667, 0.2605], ["H", 0.8333, 0.5, 0.2605], ["H", 0.0, 0.8333, 0.2605], ["H", 0.0, 0.3333, 0.2605], ["Zr", 0.2859, 0.7691, 0.9286], ["O", 0.1245, 0.3539, 0.791], ["O", 0.6522, 0.3084, 0.6472], ["O", 0.5658, 0.9946, 0.7016], ["Zr", 0.8023, 0.49, 0.9334], ["O", 0.3229, 0.1635, 0.6415], ["O", 0.6582, 0.3466, 0.7214], ["O", 0.313, 0.8055, 0.7531], ["Zr", 0.3782, 0.9995, 0.8743], ["Zr", 0.6237, 0.1121, 0.8121], ["Zr", 0.7545, 0.7558, 0.8824], ["O", 0.6458, 0.0409, 0.7706], ["O", 0.1434, 0.4403, 0.6981], ["Er", 0.0287, 0.8392, 0.8131], ["Zr", 0.5462, 0.4168, 0.8684], ["O", 0.8462, 0.1683, 0.9602], ["O", 0.6614, 0.8368, 0.7434], ["O", 0.473, 0.9583, 0.9143], ["Zr", 0.9865, 0.2367, 0.6775], ["O", 0.0389, 0.5284, 0.7608], ["O", 0.1675, 0.2185, 0.6865], ["O", 0.6754, 0.8468, 0.9646], ["O", 0.9211, 0.446, 0.9047], ["O", 0.0443, 0.6458, 0.8301], ["Zr", 0.5486, 0.6045, 0.7278], ["O", 0.5729, 0.7347, 0.91], ["O", 0.5874, 0.0966, 0.8584], ["O", 0.8876, 0.1606, 0.8923], ["O", 0.736, 0.5715, 0.8996], ["O", 0.5169, 0.0204, 0.9656], ["O", 0.663, 0.3353, 0.9639], ["O", 0.4063, 0.1997, 0.8646], ["Zr", 0.9068, 0.0675, 0.8526], ["O", 0.8641, 0.0058, 0.6977], ["O", 0.3394, 0.7832, 0.8714], ["O", 0.0168, 0.8538, 0.6909], ["O", 0.8547, 0.1732, 0.6426], ["O", 0.515, 0.5122, 0.9644], ["O", 0.5839, 0.6227, 0.856], ["Zr", 0.2696, 0.9717, 0.7432], ["O", 0.2769, 0.0297, 0.9137], ["Zr", 0.7491, 0.0653, 0.7298], ["Zr", 0.8495, 0.5189, 0.7441], ["Zr", 0.3361, 0.4776, 0.8009], ["O", 0.4386, 0.4238, 0.7062], ["O", 0.2794, 0.5735, 0.8355], ["O", 0.4259, 0.4135, 0.9036], ["Zr", 0.4956, 0.8176, 0.7725], ["O", 0.3356, 0.2951, 0.7781], ["O", 0.3376, 0.6646, 0.6428], ["O", 0.1743, 0.846, 0.6432], ["Zr", 0.0688, 0.9028, 0.9312], ["O", 0.3537, 0.1787, 0.9652], ["O", 0.9571, 0.7344, 0.7552], ["Zr", 0.1876, 0.5951, 0.7286], ["O", 0.0027, 0.4007, 0.8554], ["O", 0.9274, 0.9395, 0.781], ["O", 0.1057, 0.7418, 0.9054], ["O", 0.4818, 0.8976, 0.8146], ["Zr", 0.5436, 0.3144, 0.7661], ["O", 0.9692, 0.5568, 0.7078], ["Er", 0.9726, 0.4257, 0.8063], ["Zr", 0.3291, 0.4562, 0.6739], ["O", 0.3686, 0.5896, 0.7552], ["O", 0.4356, 0.6663, 0.6964], ["O", 0.761, 0.3652, 0.7794], ["O", 0.7476, 0.7079, 0.7064], ["O", 0.853, 0.6819, 0.6442], ["O", 0.6661, 0.8327, 0.6434], ["O", 0.2322, 0.5639, 0.912], ["Zr", 0.4855, 0.7472, 0.8458], ["O", 0.1843, 0.8346, 0.9622], ["O", 0.0342, 0.0027, 0.964], ["O", 0.212, 0.0087, 0.786], ["O", 0.6978, 0.9104, 0.8623], ["O", 0.9455, 0.1554, 0.7479], ["O", 0.9984, 0.9971, 0.6431], ["Zr", 0.9051, 0.8745, 0.7376], ["O", 0.7205, 0.3991, 0.8498], ["O", 0.093, 0.1271, 0.8245], ["O", 0.9016, 0.9074, 0.911], ["O", 0.4606, 0.119, 0.7501], ["Zr", 0.4203, 0.829, 0.6742], ["O", 0.9834, 0.4895, 0.9614], ["Zr", 0.1234, 0.6068, 0.8672], ["O", 0.8615, 0.6719, 0.9609], ["Zr", 0.7848, 0.2886, 0.8733], ["O", 0.3498, 0.6832, 0.9628], ["O", 0.5059, 0.2071, 0.8065], ["O", 0.5165, 0.688, 0.803], ["Zr", 0.8213, 0.8357, 0.6692], ["O", 0.6457, 0.5337, 0.758], ["Zr", 0.4201, 0.55, 0.9306], ["Zr", 0.4801, 0.1477, 0.9382], ["O", 0.6385, 0.2818, 0.9084], ["O", 0.8293, 0.1782, 0.8268], ["Zr", 0.3071, 0.1618, 0.8238], ["O", 0.2279, 0.9546, 0.8428], ["O", 0.1182, 0.039, 0.7353], ["O", 0.1947, 0.3632, 0.9616], ["O", 0.1561, 0.3473, 0.6419], ["Er", 0.7012, 0.9691, 0.9274], ["Zr", 0.0276, 0.6758, 0.6708], ["Zr", 0.0924, 0.1502, 0.7746], ["O", 0.4953, 0.9925, 0.6435], ["Er", 0.0273, 0.3436, 0.9313], ["O", 0.8108, 0.2321, 0.6998], ["Zr", 0.1918, 0.0546, 0.6747], ["Zr", 0.5988, 0.2035, 0.6873], ["O", 0.2285, 0.7547, 0.6958], ["O", 0.4802, 0.4947, 0.6429], ["O", 0.3626, 0.0715, 0.6971], ["O", 0.0044, 0.5185, 0.6431], ["O", 0.4039, 0.3856, 0.8317], ["O", 0.9097, 0.8703, 0.8504]]}, "structure_after_r2scan": {"lattice_angstrom": [[9.228, 5.328, 0.0], [-9.228, 5.328, 0.0], [0.0, 0.0, 45.194]], "sites_fractional": [["Si", 0.9975, 0.4986, 0.6062], ["Si", 0.1674, 0.832, 0.6069], ["Si", 0.9954, 0.997, 0.606], ["Si", 0.1597, 0.3302, 0.6055], ["Si", 0.3303, 0.6645, 0.6062], ["Si", 0.3287, 0.1657, 0.6057], ["Si", 0.495, 0.4979, 0.6066], ["Si", 0.6636, 0.8307, 0.6059], ["Si", 0.4991, 0.9982, 0.6068], ["Si", 0.6607, 0.3261, 0.6087], ["Si", 0.8305, 0.6632, 0.6062], ["Si", 0.832, 0.1643, 0.6064], ["C", 0.1651, 0.6656, 0.5925], ["C", 0.3323, 0.9989, 0.5929], ["C", 0.1613, 0.1642, 0.5922], ["C", 0.3286, 0.4975, 0.5924], ["C", 0.4972, 0.8309, 0.5927], ["C", 0.4981, 0.332, 0.5933], ["C", 0.6643, 0.6638, 0.5927], ["C", 0.8304, 0.9975, 0.5922], ["C", 0.6648, 0.1641, 0.5932], ["C", 0.8279, 0.4952, 0.5936], ["C", 0.9991, 0.831, 0.5931], ["C", 0.9959, 0.3322, 0.5921], ["Si", 0.1666, 0.6667, 0.5508], ["Si", 0.3332, 0.9996, 0.5509], ["Si", 0.1654, 0.1661, 0.5506], ["Si", 0.3323, 0.4995, 0.5507], ["Si", 0.4995, 0.833, 0.5508], ["Si", 0.5002, 0.3332, 0.5512], ["Si", 0.6663, 0.6659, 0.5508], ["Si", 0.8329, 0.9996, 0.5506], ["Si", 0.6663, 0.1664, 0.5511], ["Si", 0.8317, 0.4985, 0.5512], ["Si", 0.0001, 0.833, 0.5509], ["Si", 0.9992, 0.3332, 0.5506], ["C", 0.1667, 0.5, 0.5369], ["C", 0.3333, 0.8333, 0.5369], ["C", 0.1667, 1.0, 0.5369], ["C", 0.3333, 0.3333, 0.5369], ["C", 0.5, 0.6667, 0.5369], ["C", 0.5, 0.1667, 0.5369], ["C", 0.6667, 0.5, 0.5369], ["C", 0.8333, 0.8333, 0.5369], ["C", 0.6667, 1.0, 0.5369], ["C", 0.8333, 0.3333, 0.5369], ["C", 0.0, 0.6667, 0.5369], ["C", 0.0, 0.1667, 0.5369], ["Si", 0.1667, 0.5, 0.4949], ["Si", 0.3333, 0.8333, 0.4949], ["Si", 0.1667, 1.0, 0.4949], ["Si", 0.3333, 0.3333, 0.4949], ["Si", 0.5, 0.6667, 0.4949], ["Si", 0.5, 0.1667, 0.4949], ["Si", 0.6667, 0.5, 0.4949], ["Si", 0.8333, 0.8333, 0.4949], ["Si", 0.6667, 1.0, 0.4949], ["Si", 0.8333, 0.3333, 0.4949], ["Si", 0.0, 0.6667, 0.4949], ["Si", 0.0, 0.1667, 0.4949], ["C", 0.1667, 0.6667, 0.481], ["C", 0.3333, 0.0, 0.481], ["C", 0.1667, 0.1667, 0.481], ["C", 0.3333, 0.5, 0.481], ["C", 0.5, 0.8333, 0.481], ["C", 0.5, 0.3333, 0.481], ["C", 0.6667, 0.6667, 0.481], ["C", 0.8333, 0.0, 0.481], ["C", 0.6667, 0.1667, 0.481], ["C", 0.8333, 0.5, 0.481], ["C", 0.0, 0.8333, 0.481], ["C", 0.0, 0.3333, 0.481], ["Si", 0.1667, 0.6667, 0.4392], ["Si", 0.3333, 0.0, 0.4392], ["Si", 0.1667, 0.1667, 0.4392], ["Si", 0.3333, 0.5, 0.4392], ["Si", 0.5, 0.8333, 0.4392], ["Si", 0.5, 0.3333, 0.4392], ["Si", 0.6667, 0.6667, 0.4392], ["Si", 0.8333, 0.0, 0.4392], ["Si", 0.6667, 0.1667, 0.4392], ["Si", 0.8333, 0.5, 0.4392], ["Si", 0.0, 0.8333, 0.4392], ["Si", 0.0, 0.3333, 0.4392], ["C", 1.0, 0.5, 0.4254], ["C", 0.1667, 0.8333, 0.4254], ["C", 0.0, 0.0, 0.4254], ["C", 0.1667, 0.3333, 0.4254], ["C", 0.3333, 0.6667, 0.4254], ["C", 0.3333, 0.1667, 0.4254], ["C", 0.5, 0.5, 0.4254], ["C", 0.6667, 0.8333, 0.4254], ["C", 0.5, 1.0, 0.4254], ["C", 0.6667, 0.3333, 0.4254], ["C", 0.8333, 0.6667, 0.4254], ["C", 0.8333, 0.1667, 0.4254], ["Si", 1.0, 0.5, 0.3835], ["Si", 0.1667, 0.8333, 0.3835], ["Si", 0.0, 0.0, 0.3835], ["Si", 0.1667, 0.3333, 0.3835], ["Si", 0.3333, 0.6667, 0.3835], ["Si", 0.3333, 0.1667, 0.3835], ["Si", 0.5, 0.5, 0.3835], ["Si", 0.6667, 0.8333, 0.3835], ["Si", 0.5, 1.0, 0.3835], ["Si", 0.6667, 0.3333, 0.3835], ["Si", 0.8333, 0.6667, 0.3835], ["Si", 0.8333, 0.1667, 0.3835], ["C", 0.1667, 0.6667, 0.3696], ["C", 0.3333, 0.0, 0.3696], ["C", 0.1667, 0.1667, 0.3696], ["C", 0.3333, 0.5, 0.3696], ["C", 0.5, 0.8333, 0.3696], ["C", 0.5, 0.3333, 0.3696], ["C", 0.6667, 0.6667, 0.3696], ["C", 0.8333, 0.0, 0.3696], ["C", 0.6667, 0.1667, 0.3696], ["C", 0.8333, 0.5, 0.3696], ["C", 0.0, 0.8333, 0.3696], ["C", 0.0, 0.3333, 0.3696], ["H", 0.1667, 0.6667, 0.3459], ["H", 0.3333, 0.0, 0.3459], ["H", 0.1667, 0.1667, 0.3459], ["H", 0.3333, 0.5, 0.3459], ["H", 0.5, 0.8333, 0.3459], ["H", 0.5, 0.3333, 0.3459], ["H", 0.6667, 0.6667, 0.3459], ["H", 0.8333, 0.0, 0.3459], ["H", 0.6667, 0.1667, 0.3459], ["H", 0.8333, 0.5, 0.3459], ["H", 0.0, 0.8333, 0.3459], ["H", 0.0, 0.3333, 0.3459], ["Si", 0.0028, 0.5016, 0.9986], ["Si", 0.1725, 0.8366, 0.0005], ["Si", 0.0062, 0.0046, 0.0006], ["Si", 0.1738, 0.3393, 0.9984], ["Si", 0.3377, 0.67, 0.0001], ["Si", 0.3369, 0.172, 0.0014], ["Si", 0.5055, 0.5039, 0.0004], ["Si", 0.6711, 0.8355, 0.0005], ["Si", 0.5077, 0.0049, 0.0011], ["Si", 0.6699, 0.3375, 0.9998], ["Si", 0.8414, 0.674, 0.9997], ["Si", 0.8356, 0.1656, 0.9981], ["C", 0.1691, 0.6677, 0.0132], ["C", 0.3383, 0.0034, 0.0139], ["C", 0.1705, 0.1725, 0.0139], ["C", 0.3378, 0.5038, 0.0137], ["C", 0.5031, 0.8358, 0.0141], ["C", 0.5045, 0.3372, 0.0143], ["C", 0.6729, 0.6695, 0.0137], ["C", 0.8379, 0.0028, 0.0138], ["C", 0.673, 0.1717, 0.0136], ["C", 0.8379, 0.5042, 0.013], ["C", 0.0062, 0.8375, 0.0141], ["C", 0.0031, 0.3349, 0.012], ["Si", 0.1666, 0.6663, 0.0554], ["Si", 0.334, 0.0003, 0.0558], ["Si", 0.167, 0.1681, 0.0556], ["Si", 0.3337, 0.5004, 0.0555], ["Si", 0.5002, 0.8335, 0.0557], ["Si", 0.501, 0.3341, 0.0558], ["Si", 0.668, 0.667, 0.0555], ["Si", 0.8342, 0.0008, 0.0555], ["Si", 0.6682, 0.1678, 0.0555], ["Si", 0.834, 0.5006, 0.0553], ["Si", 0.0008, 0.8338, 0.0558], ["Si", 0.0003, 0.3332, 0.0548], ["C", 0.1667, 0.5, 0.0695], ["C", 0.3333, 0.8333, 0.0695], ["C", 0.1667, 1.0, 0.0695], ["C", 0.3333, 0.3333, 0.0695], ["C", 0.5, 0.6667, 0.0695], ["C", 0.5, 0.1667, 0.0695], ["C", 0.6667, 0.5, 0.0695], ["C", 0.8333, 0.8333, 0.0695], ["C", 0.6667, 1.0, 0.0695], ["C", 0.8333, 0.3333, 0.0695], ["C", 0.0, 0.6667, 0.0695], ["C", 0.0, 0.1667, 0.0695], ["Si", 0.1667, 0.5, 0.1114], ["Si", 0.3333, 0.8333, 0.1114], ["Si", 0.1667, 1.0, 0.1114], ["Si", 0.3333, 0.3333, 0.1114], ["Si", 0.5, 0.6667, 0.1114], ["Si", 0.5, 0.1667, 0.1114], ["Si", 0.6667, 0.5, 0.1114], ["Si", 0.8333, 0.8333, 0.1114], ["Si", 0.6667, 1.0, 0.1114], ["Si", 0.8333, 0.3333, 0.1114], ["Si", 0.0, 0.6667, 0.1114], ["Si", 0.0, 0.1667, 0.1114], ["C", 0.1667, 0.6667, 0.1254], ["C", 0.3333, 0.0, 0.1254], ["C", 0.1667, 0.1667, 0.1254], ["C", 0.3333, 0.5, 0.1254], ["C", 0.5, 0.8333, 0.1254], ["C", 0.5, 0.3333, 0.1254], ["C", 0.6667, 0.6667, 0.1254], ["C", 0.8333, 0.0, 0.1254], ["C", 0.6667, 0.1667, 0.1254], ["C", 0.8333, 0.5, 0.1254], ["C", 0.0, 0.8333, 0.1254], ["C", 0.0, 0.3333, 0.1254], ["Si", 0.1667, 0.6667, 0.1671], ["Si", 0.3333, 0.0, 0.1671], ["Si", 0.1667, 0.1667, 0.1671], ["Si", 0.3333, 0.5, 0.1671], ["Si", 0.5, 0.8333, 0.1671], ["Si", 0.5, 0.3333, 0.1671], ["Si", 0.6667, 0.6667, 0.1671], ["Si", 0.8333, 0.0, 0.1671], ["Si", 0.6667, 0.1667, 0.1671], ["Si", 0.8333, 0.5, 0.1671], ["Si", 0.0, 0.8333, 0.1671], ["Si", 0.0, 0.3333, 0.1671], ["C", 1.0, 0.5, 0.1809], ["C", 0.1667, 0.8333, 0.1809], ["C", 0.0, 0.0, 0.1809], ["C", 0.1667, 0.3333, 0.1809], ["C", 0.3333, 0.6667, 0.1809], ["C", 0.3333, 0.1667, 0.1809], ["C", 0.5, 0.5, 0.1809], ["C", 0.6667, 0.8333, 0.1809], ["C", 0.5, 1.0, 0.1809], ["C", 0.6667, 0.3333, 0.1809], ["C", 0.8333, 0.6667, 0.1809], ["C", 0.8333, 0.1667, 0.1809], ["Si", 1.0, 0.5, 0.2228], ["Si", 0.1667, 0.8333, 0.2228], ["Si", 0.0, 0.0, 0.2228], ["Si", 0.1667, 0.3333, 0.2228], ["Si", 0.3333, 0.6667, 0.2228], ["Si", 0.3333, 0.1667, 0.2228], ["Si", 0.5, 0.5, 0.2228], ["Si", 0.6667, 0.8333, 0.2228], ["Si", 0.5, 1.0, 0.2228], ["Si", 0.6667, 0.3333, 0.2228], ["Si", 0.8333, 0.6667, 0.2228], ["Si", 0.8333, 0.1667, 0.2228], ["C", 0.1667, 0.6667, 0.2368], ["C", 0.3333, 0.0, 0.2368], ["C", 0.1667, 0.1667, 0.2368], ["C", 0.3333, 0.5, 0.2368], ["C", 0.5, 0.8333, 0.2368], ["C", 0.5, 0.3333, 0.2368], ["C", 0.6667, 0.6667, 0.2368], ["C", 0.8333, 0.0, 0.2368], ["C", 0.6667, 0.1667, 0.2368], ["C", 0.8333, 0.5, 0.2368], ["C", 0.0, 0.8333, 0.2368], ["C", 0.0, 0.3333, 0.2368], ["H", 0.1667, 0.6667, 0.2605], ["H", 0.3333, 0.0, 0.2605], ["H", 0.1667, 0.1667, 0.2605], ["H", 0.3333, 0.5, 0.2605], ["H", 0.5, 0.8333, 0.2605], ["H", 0.5, 0.3333, 0.2605], ["H", 0.6667, 0.6667, 0.2605], ["H", 0.8333, 0.0, 0.2605], ["H", 0.6667, 0.1667, 0.2605], ["H", 0.8333, 0.5, 0.2605], ["H", 0.0, 0.8333, 0.2605], ["H", 0.0, 0.3333, 0.2605], ["Zr", 0.2171, 0.7099, 0.9312], ["O", 0.0838, 0.3133, 0.7906], ["O", 0.648, 0.3043, 0.6451], ["O", 0.5454, 0.9579, 0.6989], ["Zr", 0.8105, 0.5048, 0.9351], ["O", 0.3121, 0.1617, 0.6412], ["O", 0.6058, 0.2681, 0.7216], ["O", 0.2655, 0.7504, 0.7573], ["Zr", 0.3485, 0.9664, 0.8755], ["Zr", 0.5912, 0.0779, 0.8101], ["Zr", 0.7061, 0.7196, 0.8876], ["O", 0.5787, 0.0026, 0.7669], ["O", 0.1119, 0.4102, 0.6964], ["Er", 0.9774, 0.7967, 0.8193], ["Zr", 0.4993, 0.3765, 0.87], ["O", 0.8326, 0.1573, 0.9614], ["O", 0.6227, 0.7996, 0.7453], ["O", 0.4038, 0.8986, 0.9166], ["Zr", 0.9724, 0.2074, 0.6775], ["O", 0.9889, 0.4737, 0.7548], ["O", 0.1307, 0.1692, 0.6897], ["O", 0.668, 0.8369, 0.9653], ["O", 0.8573, 0.3799, 0.91], ["O", 0.0066, 0.6033, 0.8223], ["Zr", 0.5146, 0.5719, 0.7264], ["O", 0.5368, 0.7098, 0.9126], ["O", 0.551, 0.0624, 0.8559], ["O", 0.8381, 0.1219, 0.8914], ["O", 0.6961, 0.5356, 0.9025], ["O", 0.52, 0.0149, 0.9645], ["O", 0.6718, 0.3469, 0.9631], ["O", 0.3629, 0.1595, 0.8639], ["Zr", 0.8592, 0.026, 0.8537], ["O", 0.8326, 0.9761, 0.7004], ["O", 0.3052, 0.7483, 0.8688], ["O", 0.9993, 0.836, 0.6889], ["O", 0.8421, 0.1644, 0.6423], ["O", 0.5038, 0.5066, 0.9644], ["O", 0.5424, 0.584, 0.8585], ["Zr", 0.1721, 0.8826, 0.7501], ["O", 0.2281, 0.9939, 0.9126], ["Zr", 0.7089, 0.0374, 0.7291], ["Zr", 0.8011, 0.4709, 0.7411], ["Zr", 0.299, 0.4284, 0.7992], ["O", 0.4085, 0.4131, 0.7], ["O", 0.2371, 0.5306, 0.8335], ["O", 0.3805, 0.3786, 0.9048], ["Zr", 0.4557, 0.7767, 0.7729], ["O", 0.2838, 0.2405, 0.779], ["O", 0.3303, 0.665, 0.6433], ["O", 0.1726, 0.83, 0.6442], ["Zr", 0.0268, 0.8791, 0.9334], ["O", 0.3419, 0.1769, 0.9655], ["O", 0.9207, 0.6959, 0.7507], ["Zr", 0.1718, 0.5568, 0.7289], ["O", 0.9473, 0.3703, 0.8544], ["O", 0.8756, 0.8786, 0.7859], ["O", 0.0265, 0.6882, 0.9141], ["O", 0.4586, 0.8608, 0.814], ["Zr", 0.4892, 0.244, 0.7612], ["O", 0.8662, 0.5034, 0.7005], ["Er", 0.9241, 0.3747, 0.8022], ["Zr", 0.3183, 0.4755, 0.6691], ["O", 0.3338, 0.5429, 0.755], ["O", 0.3841, 0.6514, 0.6997], ["O", 0.7136, 0.3058, 0.7785], ["O", 0.712, 0.684, 0.706], ["O", 0.8386, 0.6701, 0.6433], ["O", 0.6692, 0.8271, 0.6421], ["O", 0.1895, 0.5236, 0.9124], ["Zr", 0.4553, 0.7105, 0.8452], ["O", 0.1795, 0.8379, 0.9636], ["O", 0.0205, 0.0032, 0.9647], ["O", 0.154, 0.9465, 0.7905], ["O", 0.651, 0.8698, 0.8616], ["O", 0.8815, 0.0873, 0.7543], ["O", 0.9879, 0.9892, 0.643], ["Zr", 0.8494, 0.8399, 0.7411], ["O", 0.6725, 0.3652, 0.8516], ["O", 0.0516, 0.0825, 0.8267], ["O", 0.8624, 0.8808, 0.9125], ["O", 0.3521, 0.055, 0.7445], ["Zr", 0.3677, 0.8302, 0.6751], ["O", 0.9997, 0.5007, 0.9613], ["Zr", 0.1032, 0.5725, 0.857], ["O", 0.8634, 0.6849, 0.9627], ["Zr", 0.736, 0.2522, 0.875], ["O", 0.3319, 0.6688, 0.9632], ["O", 0.4524, 0.1488, 0.8031], ["O", 0.4761, 0.6402, 0.803], ["Zr", 0.807, 0.8207, 0.67], ["O", 0.5926, 0.4707, 0.754], ["Zr", 0.3806, 0.5153, 0.933], ["Zr", 0.423, 0.0977, 0.9377], ["O", 0.559, 0.2046, 0.9051], ["O", 0.7972, 0.1367, 0.8234], ["Zr", 0.2664, 0.1175, 0.8244], ["O", 0.1841, 0.9077, 0.846], ["O", 0.0611, 0.9927, 0.7404], ["O", 0.1829, 0.355, 0.9616], ["O", 0.1492, 0.3316, 0.642], ["Er", 0.6467, 0.944, 0.9312], ["Zr", 0.9901, 0.6453, 0.6713], ["Zr", 0.042, 0.0993, 0.7787], ["O", 0.4999, 0.9923, 0.6433], ["Er", 0.9973, 0.3156, 0.9323], ["O", 0.7939, 0.2038, 0.6997], ["Zr", 0.1796, 0.0322, 0.6724], ["Zr", 0.5893, 0.1703, 0.6804], ["O", 0.1719, 0.7142, 0.7005], ["O", 0.4785, 0.5016, 0.6423], ["O", 0.3583, 0.0251, 0.6864], ["O", 0.0006, 0.511, 0.6422], ["O", 0.361, 0.3438, 0.8321], ["O", 0.8619, 0.8295, 0.8543]]}, "definitions": "The barrier for holes is the channel's valence edge less the insulator's, and that for electrons is the insulator's conduction edge less the channel's. By our own rule, the glass's valence edge passes over one filled level for every 20 anions, which in oxides usually puts it 0.2 to 0.7 eV under the highest, and with nitrogen can put it further. Its conduction edge passes over up to as many empty levels that are spread over fewer than ten atoms.", "run_times": ["r²SCAN and HSE06 on the channel's crystal in our DFT code (8 atoms): 8 s on 16 vCPUs (Intel Xeon).", "melt, quench and vibrations of the glass with PET-MAD, 6 runs (103 atoms): 2,285 to 2,476 s each on 4 vCPUs (AMD EPYC).", "r²SCAN relaxation of the glass in our DFT code, 6 runs (103 atoms): 302 to 1,000 s each on 16 vCPUs (AMD EPYC, Intel Xeon).", "levels of the glass in our DFT code, once with HSE06 and twice with dielectric-dependent PBE0, 6 runs (103 atoms): 288 to 442 s each on 16 vCPUs (AMD EPYC, Intel Xeon).", "melt and quench of the insulator on the channel with PET-MAD, 10 runs (283 atoms): 792 to 1,653 s each on 16 vCPUs (AMD EPYC, Intel Xeon).", "r²SCAN relaxation of the stack in our DFT code, 10 runs (379 atoms): 238 to 551 s each on 16 vCPUs (AMD EPYC)."]}